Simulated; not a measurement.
{"formula": "AgVO3", "space_group": "Cm", "property": "relaxed structure and formation energy", "method": {"name": "r²SCAN", "program": "dft", "known_error": "On oxides and halides in our tests, it missed measured formation enthalpies by 0.07 eV per atom and volumes by 1% on average. Its competing phases and elements may have used one too. Put on one zero, their energies agreed within 0.13 meV per atom in nine of ten, but about one magnetic run in fifty ended in another state."}, "notes": ["The hull is built from a list of measured and predicted phases of these elements, in the same method. Most of those were relaxed by a learned potential and then loosely by DFT, which in a few left the potential's cell as it was.", "In our tests the cohesive energies of 22 transition metals missed by 0.4 eV per atom on average, and a compound carries its elements' errors in proportion.", "A label such as Ag1 counts that element's sites, in the structure's order.", "The formation energy is relative to fcc Ag, bcc V and O₂ molecules.", "r²SCAN puts Cu's and Ag's filled d levels too high, so such a compound's gap is typically 0.8 to 1.5 eV too narrow, and can close."], "values": {"formation_energy_eV_per_atom": -1.854, "energy_above_hull_meV_per_atom": 0, "cohesive_energy_eV_per_atom": 5.07, "band_gap_eV": 1.74, "gap_is_direct": true, "least_direct_gap_eV": 1.74, "density_g_per_cm3": 5.51, "volume_Å3_per_atom": 12.47, "magnetic_order": "none", "dimensions_of_bonding": 3, "is_polar": true, "nearest_neighbours_Å": {"V–O": 1.66, "Ag–O": 2.24}, "neighbours": {"Ag1 and Ag2": "5 O at 2.34 to 2.46 Å and 1 Ag at 3.13 Å [AgO₅ square pyramid]", "Ag3": "7 O (4 at 2.24 to 2.52 and 3 at 2.86 to 2.94 Å)", "Ag4": "6 O (2 at 2.36, 2 at 2.42 and 2 at 2.43 Å) [AgO₆ octahedron, angles 86 to 94°]", "V1": "6 O (2 at 1.66, 2 at 1.88, 1 at 2.15 and 1 at 2.55 Å, the nearest two 106° apart) [VO₆ octahedron, uneven bonds, angles 73 to 106°]", "V2": "6 O (4 at 1.68 to 1.86 and 2 at 2.19 to 2.35 Å) [VO₆ octahedron, uneven bonds, angles 73 to 104°]", "V3 and V4": "6 O (4 at 1.66 to 1.87, 1 at 2.12 to 2.14 and 1 at 2.44 to 2.57 Å) [VO₆ octahedron, uneven bonds, angles 73 to 105°]", "O1, O5, O6, O7 and O12": "1 V at 1.66 to 1.69 Å and 3 Ag at 2.34 to 2.52 Å", "O2 and O11": "3 V (2 at 1.86 and 1 at 2.12 to 2.15 Å, the nearest two 145 to 146° apart)", "O3": "2 V at 1.66 and 2.35 Å and 1 Ag at 2.24 Å", "O4 and O9": "4 V (2 at 1.87 to 1.88, 1 at 2.14 to 2.19 and 1 at 2.55 to 2.57 Å, the nearest two 141 to 143° apart)", "O8": "1 V at 1.68 Å and 4 Ag (2 at 2.35 and 2 at 2.86 Å)", "O10": "2 V at 1.69 and 2.44 Å and 2 Ag at 2.33 Å"}, "shortest_distances_of_other_pairs_Å": {"V–V": 3.16, "Ag–V": 3.39}, "lowest_mixture_of_other_formulas": [{"formula": "AgV3O8", "space_group": "P2_1/m", "share_of_atoms": 0.6, "formation_energy_eV_per_atom": -2.23, "structure_is_from": "the Materials Project"}, {"formula": "Ag3VO4", "space_group": "C2/c", "share_of_atoms": 0.4, "formation_energy_eV_per_atom": -1.264, "structure_is_from": "the Materials Project"}], "energy_above_that_mixture_meV_per_atom": -11}, "measured": ["The measured melting point is 749 K, by thermal measurement (Kittaka et al., Journal of Solid State Chemistry, 1999).", "Measured on AgVO3 (orthorhombic): density 5200 kg/m³.", "Measured on AgVO3 (orthorhombic): density 5.2 g/cm³.", "Measured on AgVO3 (orthorhombic): density 5200 kg/m³, or 5.2 g/cm³.", "Measured on VAgO3 (C2/c): volume 14.08 Å³/atom (diffraction)."], "structure": {"cell": {"a": 18.106, "b": 3.553, "c": 8.012, "beta": 104.64}, "sites": [["Ag", "2a", 0, 0, 0], ["Ag", "2a", 0.0988, 0, 0.7311], ["Ag", "2a", 0.2973, 0, 0.9079], ["Ag", "2a", 0.5508, 0, 0.3697], ["V", "2a", 0.2294, 0, 0.4303], ["V", "2a", 0.4205, 0, 0.6383], ["V", "2a", 0.6772, 0, 0.0944], ["V", "2a", 0.8719, 0, 0.3021], ["O", "2a", 0.1428, 0, 0.4645], ["O", "2a", 0.2005, 0, 0.1529], ["O", "2a", 0.2894, 0, 0.6247], ["O", "2a", 0.3601, 0, 0.3651], ["O", "2a", 0.4279, 0, 0.8517], ["O", "2a", 0.5129, 0, 0.6302], ["O", "2a", 0.5852, 0, 0.104], ["O", "2a", 0.6712, 0, 0.8814], ["O", "2a", 0.7389, 0, 0.3607], ["O", "2a", 0.8126, 0, 0.1024], ["O", "2a", 0.8989, 0, 0.575], ["O", "2a", 0.9587, 0, 0.27]], "relaxed_in": "r²SCAN", "before_relaxation": {"source": "a calculated one from the Materials Project", "space_group": "Cm", "cell": {"a": 17.989, "b": 3.57, "c": 8.008, "beta": 104.53}, "sites": [["Ag", "2a", 0, 0, 0], ["Ag", "2a", 0.0975, 0, 0.7338], ["Ag", "2a", 0.2973, 0, 0.9103], ["Ag", "2a", 0.55, 0, 0.3709], ["V", "2a", 0.2292, 0, 0.4317], ["V", "2a", 0.4192, 0, 0.6387], ["V", "2a", 0.677, 0, 0.0964], ["V", "2a", 0.8704, 0, 0.3033], ["O", "2a", 0.1416, 0, 0.4676], ["O", "2a", 0.1996, 0, 0.1557], ["O", "2a", 0.2905, 0, 0.6281], ["O", "2a", 0.3588, 0, 0.3657], ["O", "2a", 0.4281, 0, 0.8546], ["O", "2a", 0.5131, 0, 0.6294], ["O", "2a", 0.5836, 0, 0.1076], ["O", "2a", 0.6694, 0, 0.8809], ["O", "2a", 0.7387, 0, 0.3629], ["O", "2a", 0.8098, 0, 0.1018], ["O", "2a", 0.8984, 0, 0.5748], ["O", "2a", 0.9581, 0, 0.2687]]}}, "notes_on_the_results": {"notes": ["DFT reaches this structure both by itself and after a learned potential has taken the relaxation's first steps. No distortion of lower symmetry was looked for, except any that an order of spins or orbitals brings, so the crystal may be unstable against one.", "Through its 5 to 7 O, each Ag shares faces with 0 to 2 V, edges with 3 to 6 Ag and 0 to 1 V, and corners with 0 to 4 Ag and 4 to 6 V. Through their 6 O, V1 and V4 each share edges with 5 V, and corners with 5 Ag and 2 V (V–O–V 141 to 143°). Through its 6 O, V2 shares edges with 1 Ag and 3 V, and corners with 5 Ag and 2 V (V–O–V 145°). Through its 6 O, V3 shares faces with 2 Ag, edges with 3 V, and corners with 5 Ag and 2 V (V–O–V 146°).", "Another structure of this formula, one from the Materials Project in space group C2/c, lies 5 meV per atom above the crystal, which counts as a tie, and its volume is about 16% larger.", "The relaxed crystal is itself among the listed phases, one from the Materials Project, and the Materials Project or the COD lists a sample in its space group.", "No moments survive from a start with parallel spins.", "The band gap is direct, at the zone-boundary point k = (0.5, 0.5, 0). The valence bands are as high at a point near k = (0.64, 0.38, 0.07), to within 0.01 eV. The conduction bands are as low at a point near k = (0.22, 0.44, 0), to within 0.01 eV. Here k is in the reciprocal axes of the conventional cell."]}, "run_times": {"relaxation_and_ground_state": ["The learned potential PET-OMat, first guess at the structure, which DFT may not use (20 atoms): 10 s on 4 vCPUs (AMD EPYC).", "r²SCAN single point, 3 runs (20 atoms): from 26 s (60 k-points, spin-polarised) to 40 s (192 k-points) on 4 vCPUs, summing to 93 s.", "r²SCAN relaxation, 2 runs (20 atoms): 29 s (24 k-points, 6 steps) and 69 s (60 k-points, 8 steps) on 4 vCPUs (Intel Xeon).", "r²SCAN single point with band energies, 2 runs (20 atoms, 60 k-points): 24 s (bands at 38 k-points) and 47 s (bands at 99 k-points) on 4 vCPUs (AMD EPYC 9R45).", "Together these used 18 vCPU-minutes."]}}